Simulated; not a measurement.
{"formula": "Sr2SiO4", "space_group": "Fddd", "property": "large polarons", "method": {"name": "r²SCAN, by Fröhlich's model and Feynman's solution of it, from the band masses, the Born charges and the vibrations at Γ", "program": "dft", "known_error": "In our tests on six simple semiconductors and halides, the electrons' coupling lay within 20% of the value that follows from measurements in five (listed by Devreese, arXiv:cond-mat/0004497) and was half of it in CuCl (whose measured phonon we took from memory), and holes, edges of d or f bands and compounds of Pb, Bi or Po weren't tested."}, "notes": ["Masses are in electron masses, at the polar phonons' energy from each band edge, and α is the Fröhlich coupling. The model leaves out short-range forces, which can trap a carrier whatever its α.", "Here k is in the reciprocal vectors of the cell that is given.", "The remaining notes are on the crystal's structure and ground state.", "The gap in r²SCAN is typically 20 to 30% too narrow, by our tests."], "caution": "The crystal's structure or ground state is in some doubt; see the notes after the results.", "structure": {"origin_choice": 2, "cell": {"a": 6.404, "b": 10.188, "c": 12.957}, "sites": [["Sr", "16f", 0.125, 0.4396, 0.125], ["Si", "8a", 0.125, 0.125, 0.125], ["O", "32h", 0.026, 0.2762, 0.4422]], "relaxed_in": "r²SCAN", "starting_structure": "a calculated one from the Open Quantum Materials Database"}, "values": {"electron_frohlich_coupling": 2.35, "electron_polaron_binding_meV": 137, "electron_polaron_mass_m_e": 0.7, "hole_frohlich_coupling": null, "hole_polaron_binding_meV": null, "hole_polaron_mass_m_e": null, "mean_longitudinal_polar_phonon_meV": 56}, "ground_state": {"method": "r²SCAN", "program": "dft", "energy_above_hull_meV_per_atom": 53, "magnetic_order": "none"}, "notes_on_the_results": {"notes": ["ε∞ is 2.91 and ε₀ is 8.21, and 1/ε∞ − 1/ε₀, as a mean over directions, is 0.222. The longitudinal polar modes that screen most lie between 38 and 119 meV. One mean stands for them only roughly.", "Electrons, at Γ: the conductivity mass is 0.44, and α uses ⟨√m⟩² = 0.44. Summed over the polar modes, α is 2.35, and with a mean phonon of 56 meV the length √(ħ/2mω) is 12.4 Å. The polaron is bound by 137 meV, and its mass is 0.70.", "Holes, at a point near k = (0.59, 0, 0): the conductivity mass is 2.4, and α uses ⟨√m⟩² = 2.4. Summed over the polar modes, α is 5.50, and with a mean phonon of 56 meV the length √(ħ/2mω) is 5.3 Å. The polaron is bound by 338 meV, and its mass is 13. With the band's anisotropy, the coupling is taken to add to the polaron's mass as α = 5.60 would in a round band. The polaron's mass is unsure, since at so strong a coupling it rises steeply with any error in α, and the carrier may trap itself. None of these numbers for the holes counts as a value, since in r²SCAN another valley at a point near k = (0, 0.65, 0), or a flat stretch of the band, lies within 0.05 eV of their edge, and the model leaves that out.", "The remaining notes are on the crystal's structure and ground state.", "The crystal lies 53 meV per atom above another structure of this formula, one from the Materials Project in space group P2_1/c."]}, "run_times": {"this_property": ["r²SCAN DFPT Γ-point phonons, permittivity and Born charges with their ground state (14 atoms, 45 k-points, further k-points of its own for the field's response): 21 s on 16 vCPUs (Intel Xeon).", "r²SCAN single point with band energies, 4 runs (14 atoms, 45 k-points): from 8 s (bands at 7 k-points) to 15 s (bands at 56 k-points) on 4 vCPUs (AMD EPYC), summing to 39 s.", "r²SCAN single point with band energies (14 atoms, 45 k-points, bands at 98 k-points): 5 s on 16 vCPUs (AMD EPYC).", "Together these used 9.5 vCPU-minutes."]}}